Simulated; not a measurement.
{"formula": "Na5CuO2(CO3)", "space_group": "Pmm2", "property": "effective masses", "method": {"name": "r²SCAN without spin–orbit coupling or phonons, as the bare bands' conductivity masses, averaged over each edge's carriers at 300 K", "program": "The DFT code and BoltzTraP2 26.3.1"}, "notes": ["A carrier's mass is the harmonic mean over directions.", "The distance to the next band is the least at one k-point, among the states within 0.1 eV of the edge.", "Values are capped at 50 mₑ. A heavier mass is only rough, and the interpolation's noise can make it far too light.", "Coordinates of k are in the reciprocal axes of the conventional cell.", "The remaining notes are on the crystal's structure and ground state.", "r²SCAN binds monovalent Cu in oxides too weakly against divalent Cu and the metal, by about 0.1 eV for each Cu atom in our test against measurement. So it makes Cu₂O unstable against CuO and Cu, though the real one is stable.", "r²SCAN puts Cu's and Ag's filled d levels too high, so such a compound's gap is typically 0.8 to 1.5 eV too narrow, and can close."], "caution": "Some of these results are doubtful; see the notes after them.", "structure": {"cell": {"a": 4.409, "b": 8.398, "c": 4.785}, "sites": [["Na", "1a", 0, 0, 0], ["Na", "2g", 0, 0.2736, 0.4591], ["Na", "2h", 0.5, 0.2542, 0.9656], ["Cu", "1b", 0, 0.5, 0.9571], ["C", "1c", 0.5, 0, 0.5368], ["O", "1c", 0.5, 0, 0.8057], ["O", "2g", 0, 0.2873, 0.9562], ["O", "2h", 0.5, 0.1342, 0.4048]], "relaxed_in": "r²SCAN", "starting_structure": "a calculated one from the Materials Project"}, "values": {"electron_mass_mₑ": 0.76, "electron_masses_by_direction_mₑ": {"along b": 0.56, "along a": 0.86, "along c": 0.99}, "electron_density_of_states_mass_mₑ": 0.76, "effective_density_of_conduction_states_at_300_K_per_cm3": 1.7e+19, "conduction_bottom_at": "Γ", "distance_to_the_next_conduction_band_eV": 1.62, "hole_mass_mₑ": 18, "hole_masses_by_direction_mₑ": {"along a": 6.6, "along b": "over 50", "along c": "over 50"}, "hole_density_of_states_mass_mₑ": 18, "effective_density_of_valence_states_at_300_K_per_cm3": 1.9e+21, "valence_top_at": "zone-boundary point k = (0, 0.5, 0.5)", "distance_to_the_next_valence_band_eV": 0.03}, "ground_state": {"method": "r²SCAN", "program": "dft", "energy_above_hull_meV_per_atom": 27, "magnetic_order": "none"}, "notes_on_the_results": {"notes": ["The valence band comes within 0.02 eV of its top at Γ too.", "Holes, whose edge lies at the zone-boundary point k = (0, 0.5, 0.5): 6.62 mₑ along a, 87 along b and 200 along c, with a harmonic mean of 17.9. Their band comes within 0.02 eV of that edge at Γ, where the gap counts as direct. Their density-of-states mass, with all bands and valleys, is 17.6 mₑ. At the edge's own wavevector, the next band lies 0.29 eV lower. Among the states within 0.1 eV of the edge, that vertical distance falls to about 0.03 eV.", "The gap of these bands, 1.87 eV, is well under HSE06's with spin–orbit coupling, 3.24, so their edges may be other states than the real ones, or have other shapes."], "on_the_method": {"known_error": "We have no test on bands as narrow as its holes', whose masses depend strongly on the functional, and whose real carriers often hop as small polarons."}}, "run_times": {"this_property": ["r²SCAN single point with band energies (12 atoms, 48 k-points, bands at 60 k-points): 20 s on 4 vCPUs (Intel Xeon).", "r²SCAN single point with band energies, 4 runs (12 atoms, 48 k-points): from 6 s to 13 s (both of those: bands at 320 k-points) on 16 vCPUs, summing to 40 s.", "BoltzTraP2, band interpolation and Boltzmann transport (12 atoms, 3 bands, 284 irreducible k-points): 4 s on 4 vCPUs (AMD EPYC).", "Together these used 12 vCPU-minutes."]}}